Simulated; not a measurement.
{"formula": "Sc2MnAuC", "space_group": "P4/mmm", "property": "relaxed structure and formation energy", "method": {"name": "r²SCAN", "program": "our DFT code", "known_error": "On magnetic metals in our tests, it missed measured formation enthalpies by 0.08 eV per atom and volumes by 2% on average. Its competing phases and elements may have used any of our builds. Put on one zero, their energies agreed within 0.13 meV per atom in nine of ten, but about one magnetic run in fifty ended in another state."}, "notes": ["A learned potential took the relaxation's first steps, and DFT finished it. No distortion of lower symmetry was looked for, except any that an order of spins or orbitals brings, so the crystal may be unstable against one.", "The values with spin–orbit coupling rest on a further run, with no atom moved and the spins started along c. All the others leave it out. In our tests on six compounds, our DFT code and VASP differed by 0.01 eV per atom on average in the coupling's effect on the formation energy.", "The hull is built from a list of measured and predicted phases of these elements, in the same method. Most of those were relaxed by a learned potential and then loosely by DFT, which in a few left the potential's cell as it was.", "In our tests the cohesive energies of 22 transition metals missed by 0.4 eV per atom on average, and a compound carries its elements' errors in proportion.", "The states at the Fermi level are averaged over about 0.1 eV.", "Our list of phases has no other structure of this formula, so none was compared.", "r²SCAN can give a metal moments that are too large, or that the real one lacks, and can choose the wrong order."], "structure": {"cell": {"a": 4.529, "c": 3.896}, "sites": [["Sc", "2e", 0, 0.5, 0.5], ["Mn", "1a", 0, 0, 0], ["Au", "1c", 0.5, 0.5, 0], ["C", "1b", 0, 0, 0.5]], "relaxed_in": "r²SCAN", "before_relaxation": {"source": "a calculated one from the Alexandria database", "space_group": "P4/mmm", "cell": {"a": 4.577, "c": 3.707}, "sites": [["Sc", "2e", 0, 0.5, 0.5], ["Mn", "1a", 0, 0, 0], ["Au", "1c", 0.5, 0.5, 0], ["C", "1b", 0, 0, 0.5]]}}, "values": {"formation_energy_eV_per_atom": -0.685, "energy_above_hull_meV_per_atom": 0, "cohesive_energy_eV_per_atom": 5.15, "band_gap_eV": 0.0, "states_at_fermi_level_per_eV_per_atom": 0.33, "unenhanced_sommerfeld_coefficient_mJ_per_K2_per_mol_of_atoms": 0.77, "density_g_per_cm3": 7.35, "volume_Å3_per_atom": 15.98, "magnetic_order": "antiferromagnetic", "kind_of_order_is_decided_in_this_method": true, "net_moment_μB_per_formula_unit": 0.0, "formation_energy_with_spin_orbit_eV_per_atom": -0.7, "band_gap_with_spin_orbit_eV": 0.0, "states_at_fermi_level_with_spin_orbit_per_eV_per_atom": 0.33, "dimensions_of_bonding": 3, "is_polar": false, "nearest_neighbours_Å": {"Mn–C": 1.95, "Sc–C": 2.26, "Sc–Au": 2.99}, "neighbours": {"Sc": "2 C at 2.26 Å (180° apart), 4 Mn at 2.99 Å, 4 Au at 2.99 Å and 4 Sc at 3.20 Å", "Mn": "2 C at 1.95 Å (180° apart), 8 Sc at 2.99 Å and 4 Au at 3.20 Å", "Au": "8 Sc at 2.99 Å and 4 Mn at 3.20 Å [cuboctahedron]", "C": "2 Mn at 1.95 Å (180° apart) and 4 Sc at 2.26 Å [CMn₂Sc₄ octahedron]"}, "shortest_distances_of_other_pairs_Å": {"Mn–Mn": 3.9, "Au–Au": 3.9}, "lowest_mixture_of_other_formulas": [{"formula": "Sc3AuC", "space_group": "Pnma", "share_of_atoms": 0.556, "formation_energy_eV_per_atom": -0.76, "structure_is_from": "OQMD"}, {"formula": "Mn2Au", "space_group": "I4/mmm", "share_of_atoms": 0.267, "formation_energy_eV_per_atom": -0.344, "structure_is_from": "the Materials Project"}, {"formula": "Sc3MnC4", "space_group": "Immm", "share_of_atoms": 0.178, "formation_energy_eV_per_atom": -0.554, "structure_is_by_analogy": true}], "energy_above_that_mixture_meV_per_atom": -72}, "notes_on_the_results": {"notes": ["The formation energy is relative to hcp Sc (ferromagnetic in r²SCAN, unlike the real metal; the moments lower that metal by about 40 meV per Sc atom), antiferromagnetic δ-Mn (lower in r²SCAN than its usual form), fcc Au and graphite."]}, "run_times": {"relaxation_and_ground_state": ["The learned potential PET-OMat, first guess at the structure, which DFT may not use (5 atoms): 7 s on 4 vCPUs (Intel Xeon).", "Our DFT code, r²SCAN single point, 8 runs (spin-polarised): from 7 s (5 atoms, 108 k-points) to 18 s (10 atoms, 192 k-points, light settings) on 4 vCPUs (AMD EPYC), summing to 1.8 min.", "Our DFT code, r²SCAN single point (10 atoms, 576 k-points, spin-polarised): 40 s on 16 vCPUs (Intel Xeon).", "Our DFT code, r²SCAN relaxation (5 atoms, 448 k-points, spin-polarised, 6 steps): 17 s on 4 vCPUs (AMD EPYC).", "Our DFT code, r²SCAN relaxation, 2 runs (10 atoms, spin-polarised, 5 steps): 14 s (256 k-points) and 15 s (224 k-points) on 16 vCPUs (AMD EPYC).", "Our DFT code, r²SCAN single point with band energies (10 atoms, 576 k-points, bands at 129 k-points, spin-polarised): 19 s on 16 vCPUs (AMD EPYC).", "Our DFT code, r²SCAN single point with density of states (10 atoms, 128 k-points, 1,024-point k-mesh for the density of states, spin-polarised): 13 s on 16 vCPUs (AMD EPYC).", "Our DFT code, r²SCAN+SOC single point with density of states (10 atoms, 128 k-points, 1,024-point k-mesh for the density of states): 34 s on 16 vCPUs (AMD EPYC).", "Together these used 45 vCPU-minutes."]}}